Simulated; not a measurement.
{"film": "amorphous InGaZnO₄", "defect": "one H in an oxygen vacancy", "method": "Plane-wave PAW DFT in VASP 6.6.1, with the potentials In_d, Ga_d_GW, Zn, O and H, at 450 eV, in a periodic amorphous cell of about 72 metal atoms, made self-consistent at the one k-point (¼, ¼, ¼). Each run begins with a rough one in PBEsol, which in a charged cell gives a BRMIX warning, as it starts from neutral atoms. Every run is a single point at a structure that r²SCAN relaxed in our DFT code, in a cell that a learned potential had quenched. A defect's structure is a minimum from a search about one site. It needn't be the lowest there, nor its charge the stable one. The cell has one defect for about 100 O, and a uniform background cancels any charge. Its O are matched to the perfect film's by the least movement, which also names any vacant site, and a distance from the defect is from the nearest of that site and its H. r²SCAN and LAK are meta-GGAs, and HSE06 is a screened hybrid. A shift is a core electron's binding energy, as XPS sees it, less its element's mean in the perfect cell. An initial-state shift has no hole, and is that of the depth of r²SCAN's 1s level, for the metals too. A shift with the hole comes from the cost in total energy of taking an electron from one atom's O 1s, In 3d, Ga 2p or Zn 2p shell and out of the cell, while the valence electrons relax, without spin, and the atoms and the other core electrons are held. That cost less the 1s level's depth is set against its mean over eight O, or two atoms of that metal, drawn at random from the perfect cell, and the difference is added to the initial-state shift. A defect's cell is aligned with the perfect one on the levels of the half of the atoms that lie furthest from the defect. The atoms described are any hydroxyl's O, the nearest metal to any H on metal and, where electrons are trapped, the nearby metal or pair of metals whose spheres gain most s electrons in r²SCAN. Beside an H, those must also match the metals that hold the electrons in our DFT code. If that leaves no O or no metal, the most changed one is added, which is that within 4 Å whose 1s level the defect moves most, up or down. In, Ga and Zn count as bonded to O within 2.65, 2.35 and 2.5 Å, and to H within 2.45, 2.2 and 2.25, and H to O within 1.3.", "film's_making": "The film is modelled by 8 cubic, periodic and stoichiometric cells of 168 atoms, with no surface and no hydrogen of their own. A learned potential cooled each from a melt, at 10 K/ps from 1,900 to 700 K, at no pressure. r²SCAN relaxed the cells to zero pressure, though a cube keeps a shear stress of about 1 GPa, and aged them: it put a vacancy (neutral, and +2) or a proton at each O, or a hydride beside each metal atom, relaxed, undid that and relaxed again, and kept any form that was over 0.04 eV lower with no O–O or metal–metal bond. A wider search can still find lower ones. A sputtered or ALD film isn't made so, and its structure may differ.", "known_errors": "An initial-state shift can have the wrong sign beside a defect: in our first 450 or so defects, r²SCAN's hole added 0.4 to 1.0 eV at a hydroxyl, and took 0.3 to 1.0 eV from a metal with trapped electrons, 0.2 ± 0.1 from a hydride's metal and 0.1 ± 0.2 from an O beside a vacancy. Beside a charged defect that was alone, with no free carriers, the shifts would be roughly 0.2 eV higher for each positive charge and lower for each negative one, which can be 100% of them, and that isn't added. The few drawn atoms leave the zero of the shifts with a hole unsure by about 0.04 eV, or 8% of a shift of 0.5 eV. In five defects' cells, a cutoff of 600 eV or four k-points moved r²SCAN's shifts by at most 0.01 eV, or 2% of their mean size. Between gases, such shifts were within about 5% of those of PySCF with all electrons, though each metal had only two or three gases. No larger cell was tried, and no second code has repeated a film.", "lab_check": "Against hydroxyls' measured O 1s shifts in eight crystalline hydroxides and oxyhydroxides, r²SCAN's were 14% (0.16 eV) off on average, mostly too small, which passes our bar of 25%. LAK's and HSE06's were 12% off. In amorphous InGaZnO₄, ZnGa₂O₄ and ZnAl₂O₄, seven separations of O 1s from a metal's line, less the same in that metal's own oxide, were 92% (0.23 eV) off in r²SCAN, which misses that bar, though the sources themselves scatter by 0.1 to 0.3 eV. The shifts of metal–metal bonds in GaSe and InSe had the right sign and were 33% too small, but are too few for a test. No shift at a vacancy or a hydride was checked.", "series": "XPS shifts: single H atoms in oxygen vacancies in amorphous InGaZnO₄", "cell": {"name": "cell 6, site 131", "atoms_with_no_defect": "In24 Ga24 Zn24 O96", "side_Å": 12.75, "film's_density_g/cm³": 5.84}, "charge": "−1", "hydrogen_is": "H on metal", "metals_about_the_vacant_site_in_the_perfect_film": "InGaZn2", "atoms_within_4_Å_of_the_defect_or_described_below,_by_their_numbers_in_this_cell,_xyz_in_Å": "the vacant site: 0.12 0.16 0.29; H 167: 0.00 0.00 0.00; Ga 47: 0.35 1.43 -0.79; Zn 59: -1.29 -1.13 0.76; O 100: 0.33 2.39 0.78; Zn 66: -0.06 1.42 2.35; O 87: 0.03 0.47 -2.53; O 120: -1.56 0.26 2.29; O 74: -2.32 -0.67 -1.02; O 123: 1.99 -1.37 -1.44; Ga 25: -1.09 -0.94 -2.42; O 138: 2.02 -1.04 2.26; In 5: 2.92 -1.15 0.36; O 122: 2.02 1.91 -1.52; O 142: -1.19 2.60 -1.36; Zn 52: -2.72 1.23 -1.22; In 9: 0.75 -2.74 2.04; O 159: 1.69 1.56 3.24; O 85: 3.70 0.77 0.47; O 77: -0.55 -2.71 -2.38; In 17: 2.10 0.08 -2.98; Zn 60: -3.24 1.10 1.98; Zn 65: -1.61 -1.44 3.38; O 130: -2.88 -2.07 1.67; Zn 51: 1.43 -3.22 -1.77; O 99: 1.59 -3.62 0.20; Zn 49: 3.40 1.18 2.34", "about_this_form": ["A wider search in r²SCAN has since found a lower form at this site and charge.", "In r²SCAN this form's highest filled level lies over the conduction edge or within 0.3 eV of it, so in a larger cell the band may take its electrons.", "Its H is bonded as at charge +1, and metals nearby trap the two further electrons. Except in Ga-rich films with no In, such forms nearly always lie over their site's form at +1 in HSE06, even with the Fermi level at the conduction edge."], "atoms": [{"line": "O 1s of atom 100", "is": "the most changed O within 4 Å", "neighbours_(and_how_many_O_each_metal_has)": "Ga at 1.84 Å (4 O), Zn at 1.89 Å (4 O), Zn at 1.89 Å (4 O)", "from_the_defect_Å": 2.3, "in_the_perfect_film": "Ga at 1.96 Å (5 O), Zn at 1.96 Å (4 O), Ga at 2.02 Å (5 O), Zn at 2.09 Å (5 O)", "moved_from_there_Å": 0.66, "initial-state_shift_in_r²SCAN_eV": -1.05, "of_which_the_change_from_the_perfect_film_eV": -0.88, "shift_with_the_hole_eV": {"r²SCAN": -0.96, "LAK": -1.0, "HSE06": -1.04}}, {"line": "Ga 2p of atom 47", "is": "the nearest metal to an H on metal", "neighbours": "O at 1.84, 1.88, 2.01 and 2.02 Å; H at 1.67 Å; nearest metal Zn at 3.11 Å", "from_the_defect_Å": 1.67, "in_the_perfect_film": "O at 1.85, 1.86, 1.92, 1.98 and 2.02 Å; nearest metal Zn at 2.93 Å", "moved_from_there_Å": 0.22, "initial-state_shift_in_r²SCAN_eV": -0.2, "of_which_the_change_from_the_perfect_film_eV": -0.09, "shift_with_the_hole_eV": {"r²SCAN": -0.49, "LAK": -0.51, "HSE06": -0.52}}, {"line": "In 3d of atom 9", "is": "a metal with a share of the trapped electrons", "neighbours": "O at 2.13, 2.21, 2.32 and 2.35 Å; nearest metal Zn at 2.89 Å", "from_the_defect_Å": 3.44, "in_the_perfect_film": "O at 2.05, 2.12, 2.19, 2.24, 2.26 and 2.28 Å; nearest metal Ga at 3.07 Å", "moved_from_there_Å": 0.81, "s_electrons_gained_in_r²SCAN": 0.16, "initial-state_shift_in_r²SCAN_eV": 0.02, "of_which_the_change_from_the_perfect_film_eV": -0.01, "shift_with_the_hole_eV": {"r²SCAN": -0.72, "LAK": -0.72, "HSE06": -0.83}}], "other_atoms_within_4_Å": {"columns": "the atom (and its neighbours), its distance from the defect in Å, its initial-state shift in r²SCAN, and the change in that from the perfect film, in eV", "rows": ["Zn 59 (3 O and 1 H, was 4 O) 1.87 0.58 0.12", "Zn 66 (4 O, was 5 O) 2.42 -0.31 -0.15", "O 87 (InGa2) 2.57 -0.26 0.02", "O 120 (Zn4) 2.61 0.13 0.02", "O 74 (GaZn3) 2.62 0.68 -0.10", "O 123 (In2Zn) 2.81 -0.90 0.16", "Ga 25 (4 O) 2.82 -0.01 -0.01", "O 138 (In3) 2.99 -0.57 -0.29", "In 5 (4 O, was 5 O) 3.09 -0.03 0.30", "O 122 (In2Ga2) 3.16 -0.17 0.00", "O 142 (InGa2Zn) 3.17 0.73 0.28", "Zn 52 (4 O) 3.22 0.23 0.01", "O 159 (InGaZn2) 3.62 -0.04 -0.05", "O 85 (In2GaZn, was InGaZn) 3.64 -0.32 0.41", "O 77 (InGa2Zn) 3.65 0.34 0.02", "In 17 (6 O) 3.65 -0.42 0.05", "Zn 60 (4 O) 3.87 0.10 -0.21", "Zn 65 (5 O) 3.88 0.08 -0.09", "O 130 (InGaZn2) 3.92 -0.37 -0.18", "Zn 51 (5 O) 3.95 -0.76 -0.32", "O 99 (In2GaZn, was In3GaZn) 3.96 -0.31 -0.40", "Zn 49 (4 O) 4.00 -0.32 0.17"]}, "initial-state_shifts_in_r²SCAN_of_the_cell's_95_O": {"mean_change_from_the_perfect_film_of_the_13_within_4_Å_eV": -0.08, "greatest_eV": {"here": 0.75, "at_the_same_sites_in_the_perfect_film": 0.78}, "number_over_+0.8_eV": {"here": 0, "at_the_same_sites_in_the_perfect_film": 0}}, "rough_addition_to_the_shifts_beside_the_defect_if_it_were_alone,_with_no_background_or_free_carriers,_as_a_point_charge_in_the_film's_calculated_static_permittivity_eV": -0.2, "mean_seconds_for_one_hole_on_16_vCPUs,_with_the_last_two_starting_from_r²SCAN's_orbitals": {"the start in PBEsol": 244, "r²SCAN": 451, "LAK": 520, "HSE06": 2717}, "run_times": ["r²SCAN ground state, with core levels and field gradients, in VASP, 2 runs (168 atoms): 497 to 766 s each on 16 vCPUs (AMD EPYC, Intel Xeon).", "single points with a core hole in r²SCAN, then LAK, then HSE06, in VASP, 3 runs (168 atoms): 3,754 to 4,035 s each on 16 vCPUs (AMD EPYC).", "LAK ground state, with core levels and field gradients, in VASP (168 atoms): 638 s on 16 vCPUs (Intel Xeon).", "HSE06 ground state, with core levels and field gradients, in VASP (168 atoms): 3,726 s on 16 vCPUs (AMD EPYC)."]}